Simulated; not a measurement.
{"formula": "Zr2MoO6", "space_group": "P-1", "property": "relaxed structure and formation energy", "method": {"name": "r²SCAN+U (U = 2.7 eV on Mo)", "program": "our DFT code", "known_error": "On oxides and halides with a U in our tests, it missed measured formation enthalpies by 0.03 eV per atom and volumes by 1% on average. Its competing phases and elements may have used any of our builds. Put on one zero, their energies agreed within 0.13 meV per atom in nine of ten, but about one magnetic run in fifty ended in another state."}, "notes": ["The hull is built from a list of measured and predicted phases of these elements, in the same method. Most of those were relaxed by a learned potential and then loosely by DFT, which in a few left the potential's cell as it was.", "The energies of the metals with a U, and of O₂, F₂ and Cl₂, each have a shift that is fitted to measured formation enthalpies.", "A label such as O1 counts that element's sites, in the structure's order.", "The formation energy is relative to ω-Zr (not its usual form), Mo's fitted energy and O₂'s fitted energy.", "Our list of phases has no other structure of this formula, so none was compared.", "In r²SCAN+U, our DFT code puts Mo₂O₃, of which our lists have no measured sample, 0.2 eV per Mo below a mixture of Mo and MoO₂, with the metal at its fitted energy. VASP, whose U acts on other orbitals, puts it 0.1 eV above. So the energy of a reaction in which trivalent Mo changes its valence is unsure by a few tenths of an eV per Mo, which can bear on the energy above the hull.", "The gap in r²SCAN+U may be too narrow, but a U on Mo or W can also open a gap in a crystal that is really a metal.", "r²SCAN+U can choose the wrong magnetic order, or give one to a crystal that really has none."], "caution": "Some of these results are doubtful; see the notes after them.", "values": {"formation_energy_eV_per_atom": -3.171, "energy_above_hull_meV_per_atom": 74, "band_gap_eV": 1.49, "gap_is_direct": false, "least_direct_gap_eV": 1.52, "density_g_per_cm3": 6.08, "volume_Å3_per_atom": 11.36, "magnetic_order": "ferromagnetic", "kind_of_order_is_decided_in_this_method": false, "net_moment_μB_per_formula_unit": 2.0, "dimensions_of_bonding": 3, "is_polar": false, "nearest_neighbours_Å": {"Mo–O": 2.01, "Zr–O": 2.08}, "neighbours": {"Zr": "7 O at 2.08 to 2.29 Å", "Mo": "6 O (4 at 2.01 and 2 at 2.13 Å) [MoO₆ octahedron, angles 73 to 107°]", "O1": "1 Mo at 2.01 Å and 2 Zr at 2.09 and 2.10 Å", "O2": "4 Zr at 2.17 to 2.29 Å", "O3": "2 Mo at 2.01 and 2.13 Å and 1 Zr at 2.08 Å"}, "shortest_distances_of_other_pairs_Å": {"Zr–Zr": 3.33, "Mo–Mo": 3.33, "Zr–Mo": 3.66}, "lowest_mixture_of_other_formulas": [{"formula": "ZrO2", "space_group": "P2_1/c", "share_of_atoms": 0.667, "formation_energy_eV_per_atom": -3.841, "structure_is_from": "the Materials Project"}, {"formula": "MoO2", "space_group": "P4_2/mnm", "share_of_atoms": 0.333, "formation_energy_eV_per_atom": -2.052, "structure_is_from": "the Materials Project"}], "energy_above_that_mixture_meV_per_atom": 74}, "structure": {"cell": {"a": 3.333, "b": 4.072, "c": 7.944, "alpha": 75.59, "beta": 78.69, "gamma": 89.79}, "sites": [["Zr", "2i", 0.3229, 0.3294, 0.3435], ["Mo", "1a", 0, 0, 0], ["O", "2i", 0.1163, 0.7931, 0.791], ["O", "2i", 0.2657, 0.7552, 0.4648], ["O", "2i", 0.4239, 0.7324, 0.1171]], "relaxed_in": "r²SCAN+U (U = 2.7 eV on Mo)", "before_relaxation": {"source": "a calculated one from the Alexandria database", "space_group": "P-1", "cell": {"a": 3.375, "b": 4.127, "c": 8.054, "alpha": 75.63, "beta": 78.67, "gamma": 89.77}, "sites": [["Zr", "2i", 0.3228, 0.3304, 0.3441], ["Mo", "1a", 0, 0, 0], ["O", "2i", 0.1161, 0.7929, 0.7901], ["O", "2i", 0.2655, 0.7545, 0.4653], ["O", "2i", 0.4239, 0.7309, 0.1182]]}}, "notes_on_the_results": {"notes": ["DFT reaches this structure both by itself and after a learned potential has taken the relaxation's first steps. No distortion of lower symmetry was looked for, except any that an order of spins or orbitals brings, so the crystal may be unstable against one.", "Through its 7 O, Zr shares edges with 6 Zr, and corners with 2 Zr and 4 Mo. Through its 6 O, Mo shares edges with 2 Mo, and corners with 8 Zr.", "The magnetic order is undecided, since the lowest states are too close to rank with confidence.", "The gap depends on the order: in r²SCAN+U and on the same k-points, another state, with opposed spins and no net moment, has a gap that is 0.15 eV wider.", "Occupations of the d shells' natural orbitals, out of 1 for each spin, with U = 2.7 eV on Mo: Mo, majority 0.97, 0.96, 0.38, 0.33, 0.32 and minority 0.33, 0.30, 0.20, 0.14, 0.11.", "The electrons with a U may settle in several states, and this is the lowest that a search found in this cell.", "The band gap is indirect, from a point near k = (0.25, 0.06, −0.06) to a point near k = (0.21, 0.15, −0.18). At their nearest, the two edges' k-points lie 0.20 Å⁻¹ apart. Both edges of the gap belong to the majority spin. The least direct gap within one spin lies at a point near k = (0.23, 0.13, −0.12). Here k is in the reciprocal axes of the conventional cell.", "A U works against bonds between atoms of Mo or W, and favours moments in their place. In our tests the U stretched the Mo–Mo pairs of four halides 0.6 to 0.7 Å beyond their measured lengths, which r²SCAN alone missed by 0.2 to 0.3. It stretched two other crystals' by 0.2, and left several as they were. In this crystal, atoms of Mo or W have moments, and their polyhedra share edges or faces. Not all such neighbours really bond. But if these do, their moments, their couplings and the gap may be false, and a form with shorter bonds may be more stable. An oxide may also seem much more stable than it is: of 36 with such moments, the U lowered the energy above the hull in 28, and by over 100 meV per atom in 11."]}, "run_times": {"relaxation_and_ground_state": ["The learned potential PET-MAD, first guess at the structure, which DFT may not use (9 atoms): 16 s on 4 vCPUs (AMD EPYC).", "Our DFT code, r²SCAN+U single point, 24 runs: from 5 s (9 atoms, 60 k-points, light settings) to 16 s (18 atoms, 36 k-points, spin-polarised, light settings) on 4 vCPUs (AMD EPYC), summing to 4.4 min.", "Our DFT code, r²SCAN+U single point, 6 runs (36 atoms, spin-polarised, light settings): from 7 s (18 k-points) to 13 s (24 k-points) on 16 vCPUs (AMD EPYC), summing to 59 s.", "Our DFT code, r²SCAN+U search for the lowest filling of the orbitals, 3 runs (9 atoms, 32 k-points, spin-polarised, light settings): 7 to 12 s each on 4 vCPUs (AMD EPYC), summing to 31 s.", "Our DFT code, r²SCAN+U relaxation, 5 runs: from 11 s (9 atoms, 60 k-points, spin-polarised, 6 steps) to 19 s (18 atoms, 192 k-points, spin-polarised, 2 steps) on 16 vCPUs (AMD EPYC), summing to 69 s.", "Our DFT code, r²SCAN+U single point with band energies, 3 runs (9 atoms, 384 k-points, spin-polarised): from 8 s (bands at 30 k-points) to 17 s (bands at 31 k-points) on 16 vCPUs (AMD EPYC), summing to 39 s.", "Together these used 65 vCPU-minutes."]}}